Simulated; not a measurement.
{"film": "amorphous Al₂O₃", "guest": "Rb", "method": "Plane-wave PAW DFT in our DFT code, at Γ, in fixed periodic cells with one added atom of the guest. Many starts were proposed by a learned potential, and r²SCAN found every structure here, with a cutoff of 330 eV, coarse grids and a held total spin. Energies are single points at those structures, with a free spin and the program's search for lower electronic states, in r²SCAN, r²SCAN+rVV10 and PBEsol at 570 eV, and in HSE06 and DD-PBE0 at 510 eV. (The cutoffs are smooth, and the program's warnings quote their upper ends, 10% higher.) Another method may prefer another site, spin or path than r²SCAN's. DD-PBE0 is PBE0 with 1/ε∞ of exact exchange, here 0.36. A full shell with a wide gap was tested for a magnetic state only in r²SCAN. There is no spin–orbit coupling, and no thermal or zero-point term. A cell's highest filled and lowest empty Kohn–Sham levels are given where they lie at the guest, shifted for its images, which can put them outside the gap.", "cells": "The film is modelled by 6 periodic cells, with no surface, which were chosen from 8 for a low energy and a wide gap. First the learned potential PET-MAD-S 1.6 quenched them from the melt at a median rate of about 60 K/ps, with springs to keep hot anions from pairing. r²SCAN, in an earlier build of our DFT code, then aged each by keeping whichever of over 100 local disturbances lowered it, and r²SCAN+rVV10 relaxed it to zero stress. This record uses 4 of them.", "check_against_measurements": "We found no measured energy of solution or charge level to check these against. Ten ions' bonds in silica, two silicate glasses and As₂Se₃ were a mean of 3.7% from those in X-ray absorption, and mostly too long, which missed our mark of 3%. The measured ions have compensating charges nearby, which these lack, and six are in a glass of another composition.", "known_errors": "Cells scatter by a median 0.14 eV, and in 10 trials another seed's first search moved the stablest energy by a mean of 0.15 eV (each about 6% of a typical one), and at worst by 0.65 eV. In cells four times as large, 9 energies at charge +1 moved by a mean of 0.02 eV (about 1%), 16 at +2 by 0.10 eV (2%), and 10 at higher charges by 0.25 eV (5%), and at worst by 0.53 eV. About a tenth of charged sites have a potential that is centred away from the guest, and can be further off. VASP's r²SCAN, at the same structures, differed from 21 energies of solution by a mean of 0.04 eV (1.5%). A search twice as hard found a site over 0.1 eV lower for 16 of 81 charges, and ended that much higher for 3. Real films have rarer and deeper sites, and other defects, than a few small cells do, and their density may differ.", "film_alone": {"atoms_in_a_cell": {"Al": 44, "O": 66}, "density_g_per_cm3": 3.18, "r²SCAN_permittivity_at_Γ_as_a_median_of_three_cells": {"static": 7.99, "optical": 2.79}, "gap_at_Γ_eV": {"r²SCAN": 4.46, "r²SCAN+rVV10": 4.38, "PBEsol": 3.7, "HSE06": 5.53, "DD-PBE0": 7.41}}, "definitions": "An energy of solution is that of moving one atom from its own crystal (bcc Rb, relaxed in each semilocal method on a dense mesh), or from the vacuum, to the lowest site found in a cell. Any electrons go to or from the middle of that method's gap. A real contact sets another Fermi level, and each eV higher adds the charge × 1 eV, so a negative energy needn't mean that the metal dissolves. A charge is the whole cell's, and needn't be the guest's oxidation state. Its images are corrected by Kumagai and Oba's scheme. Charges from 0 to +1 were tried. A learned potential relaxed over 100 starts in a cell, in its voids and its bonds, and at each charge r²SCAN relaxed the lowest few and some others. The guest replaces no atom, so a slow reaction with the film could end lower. A charge has values only if r²SCAN leaves no loose electron, hole or spin in the film in at least half of the cells, though the film's own bonds may take up or give a pair of electrons. A level under 0 or over the gap lies in a band. Two of the film's atoms count as bonded up to 0.33 Å over their covalent radii's sum, unless both are Si, Ge, B or P and they share two or more N, O or C neighbours. A bond is listed as broken or made only if their distance also changes by over 0.5 Å, and a metal's contacts with metals, Si or Ge aren't listed.", "stablest_charge_at_mid-gap": {"r²SCAN": "+1", "r²SCAN+rVV10": "+1", "PBEsol": "+1", "HSE06": "+1", "DD-PBE0": "+1"}, "its_mean_energy_of_solution_eV": {"from_its_crystal": {"r²SCAN+rVV10": -1.03, "PBEsol": -0.77}, "from_the_free_atom": {"r²SCAN+rVV10": -1.86, "PBEsol": -1.61, "HSE06": -1.45, "DD-PBE0": -1.79}}, "references'_moments_μB": {"the_free_atom": 1.0}, "methods_agree_on": {"the_sign_from_its_crystal": true, "the_sign_from_the_free_atom": true}, "by_charge": {"+1": {"mean_from_its_crystal_eV": {"r²SCAN+rVV10": -1.03, "PBEsol": -0.77}, "mean_from_the_free_atom_eV": {"r²SCAN+rVV10": -1.86, "PBEsol": -1.61, "HSE06": -1.45, "DD-PBE0": -1.79}, "r²SCAN_lowest_sites": {"cell 1": {"from_its_crystal_eV": -0.89, "charge_correction_in_that_eV": 0.22, "film's_bonds_changed": {"broken": {"Al–O": 1}, "made": {"Al–O": 1}}, "neighbours_Å": "O 2.55, O 2.58, O 2.60, O 2.71, O 2.77, O 2.96, O 3.20", "guest's_Bader_charge_e": 0.83, "cell's_moment_μB": 0, "atoms_within_3.6_Å_of_the_guest_xyz": "O 1.50 -1.95 0.69; O -2.26 -0.47 1.16; O 1.41 2.17 0.18; O 0.26 1.31 -2.36; O -2.13 0.20 -1.76; O 2.86 0.12 -0.72; Al -2.99 0.38 -0.30; Al 0.81 2.69 -1.38; Al 2.53 -1.65 -0.98; O 1.68 -0.95 -2.56; Al 3.05 1.42 0.45; Al 0.30 -3.23 1.01; Al -1.40 1.24 -2.90; O -0.61 2.92 1.73; O -0.84 3.25 -0.91; O -0.38 0.33 3.54"}, "cell 2": {"charge_correction_in_that_eV": 0.27, "film's_bonds_changed": {"broken": {"Al–O": 3}, "made": {"Al–O": 5}}, "neighbours_Å": "O 2.71, O 2.74, O 2.75, O 2.76, O 2.80, O 2.84, O 3.12, O 3.16, O 3.21, O 3.35", "guest's_Bader_charge_e": 0.82, "cell's_moment_μB": 0, "atoms_within_3.6_Å_of_the_guest_xyz": "O 2.31 -1.35 0.45; O 0.47 -0.09 -2.69; O 2.27 1.52 0.35; O 1.30 0.16 2.43; O -1.69 -0.34 2.21; O -2.71 0.55 -0.65; Al -0.12 -0.59 3.05; O -0.21 -2.20 2.20; Al -0.07 -1.73 -2.60; O -1.06 2.56 -1.52; Al -0.30 1.54 -2.75; O -1.74 -1.74 -2.06; Al -3.04 0.20 1.06; Al 3.31 0.07 -0.01; Al 1.74 1.99 2.04; O 0.09 2.69 2.00; O 1.08 -2.67 -1.72; Al -2.42 2.42 -0.41; Al 1.81 -2.93 -0.21; O -2.61 1.92 1.30; Al -2.72 -0.29 -2.18; O 1.42 2.21 -2.43; O 3.11 0.00 -1.79"}, "cell 3": {"from_its_crystal_eV": -0.62, "charge_correction_in_that_eV": 0.28, "film's_bonds_changed": {"broken": {"Al–O": 2}, "made": {"Al–O": 4}}, "neighbours_Å": "O 2.55, O 2.77, O 2.79, O 2.84, Al 2.89, O 2.91, O 2.98, O 2.99, O 3.22, O 3.29", "guest's_Bader_charge_e": 0.83, "cell's_moment_μB": 0}, "cell 4": {"from_its_crystal_eV": -0.83, "charge_correction_in_that_eV": 0.29, "film's_bonds_changed": "none", "neighbours_Å": "O 2.62, O 2.68, O 2.76, O 2.84, O 2.89, O 2.98, O 3.02, O 3.03, O 3.13, O 3.13", "guest's_Bader_charge_e": 0.83, "cell's_moment_μB": 0, "atoms_within_3.6_Å_of_the_guest_xyz": "O -0.95 0.42 -2.41; O 0.59 2.28 1.29; O -2.05 -1.58 0.95; O 2.33 -1.42 -0.80; O -0.16 -2.21 -1.85; O 0.57 -2.78 0.91; O 2.03 -0.48 2.18; O -1.97 1.46 1.78; Al 1.15 -2.78 -0.78; Al 2.97 -0.64 0.68; O -0.80 -0.96 2.86; O 2.87 1.09 0.60; Al -2.36 -0.25 2.13; Al 1.90 1.36 2.20; Al -2.67 0.37 -1.79; Al -0.85 -2.56 1.99; Al -0.67 2.28 2.57; Al 0.58 3.48 0.05; O 2.79 0.95 -2.03"}}}}, "charges_with_no_value": {"0": "In r²SCAN an electron lies in the film, away from the guest, in most or all of the cells."}, "run_times": ["the guest's starting places, by geometry alone, 4 runs: 7 to 9 s each on 4 vCPUs (Intel Xeon).", "relaxations with a learned potential, and not DFT, 16 runs (111 atoms): 7 to 25 s each on one shared H100.", "relaxations at each charge, in r²SCAN at the searches' cutoff, in our DFT code, 4 runs (111 atoms): 227 to 750 s each on 8 vCPUs (AMD EPYC, AMD EPYC 9755, Intel Xeon).", "single points in r²SCAN, then r²SCAN+rVV10, then PBEsol, with the search for lower states, in our DFT code, 8 runs (110 to 111 atoms): 32 to 102 s each on 8 vCPUs (AMD EPYC, AMD EPYC 9755).", "single points in HSE06, then DD-PBE0, with the search for lower states, in our DFT code, 4 runs (110 atoms): 12 to 19 s each on one H200.", "single points in HSE06, then DD-PBE0, with the search for lower states, in our DFT code, 4 runs (111 atoms): 13 to 19 s each on one H100.", "relaxations of the film with the guest taken out, in r²SCAN at the searches' cutoff, in our DFT code, 4 runs (110 atoms): 30 to 57 s each on 4 vCPUs (AMD EPYC, AMD EPYC 9755, Intel Xeon).", "single points in r²SCAN, with the search for lower states, in our DFT code, 3 runs (110 atoms): 33 to 37 s each on 8 vCPUs (AMD EPYC, AMD EPYC 9755).", "relaxations at each charge, in r²SCAN at the searches' cutoff, in our DFT code: 1 s on 4 vCPUs (AMD EPYC 9755).", "the free atom in r²SCAN, in our DFT code (1 atoms): 24 s on 8 vCPUs (AMD EPYC).", "the free atom in r²SCAN+rVV10, in our DFT code (1 atoms): 31 s on 8 vCPUs (AMD EPYC).", "the free atom in PBEsol, in our DFT code (1 atoms): 10 s on 8 vCPUs (AMD EPYC).", "the free atom in HSE06, in our DFT code (1 atoms): 27 s on 8 vCPUs (AMD EPYC).", "the free atom in DD-PBE0, in our DFT code (1 atoms): 80 s on 8 vCPUs (Intel Xeon).", "the guest's own crystal, relaxed in r²SCAN, in our DFT code (1 atoms): 12 s on 8 vCPUs (AMD EPYC).", "the guest's own crystal, relaxed in r²SCAN+rVV10, in our DFT code (1 atoms): 15 s on 8 vCPUs (AMD EPYC).", "the guest's own crystal, relaxed in PBEsol, in our DFT code (1 atoms): 9 s on 8 vCPUs (AMD EPYC)."]}